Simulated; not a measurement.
{"formula": "Ca3YAl8", "space_group": "R3m", "property": "relaxed structure and formation energy", "method": {"name": "r²SCAN", "program": "dft", "known_error": "On alloys and other crystals with few anions or none in our tests, it missed measured formation enthalpies by 0.05 eV per atom and volumes by 1.5% on average. Its competing phases and elements may have used any of our builds. Put on one zero, their energies agreed within 0.13 meV per atom in nine of ten, but about one magnetic run in fifty ended in another state."}, "notes": ["A learned potential took the relaxation's first steps, and DFT finished it. No distortion of lower symmetry was looked for, except any that an order of spins or orbitals brings, so the crystal may be unstable against one.", "The hull is built from a list of measured and predicted phases of these elements, in the same method. Most of those were relaxed by a learned potential and then loosely by DFT, which in a few left the potential's cell as it was.", "In our tests the cohesive energies of 22 transition metals missed by 0.4 eV per atom on average, and a compound carries its elements' errors in proportion.", "The states at the Fermi level are averaged over about 0.1 eV.", "A label such as Ca1 counts that element's sites, in the structure's order.", "The formation energy is relative to fcc Ca, hcp Y (ferromagnetic in r²SCAN, unlike the real metal; the moments lower that metal by about 40 meV per Y atom) and fcc Al.", "Our list of phases has no other structure of this formula, so none was compared."], "values": {"formation_energy_eV_per_atom": -0.409, "energy_above_hull_meV_per_atom": 8, "cohesive_energy_eV_per_atom": 3.67, "band_gap_eV": 0.0, "states_at_fermi_level_per_eV_per_atom": 0.41, "unenhanced_sommerfeld_coefficient_mJ_per_K2_per_mol_of_atoms": 0.96, "density_g_per_cm3": 2.82, "volume_Å3_per_atom": 20.88, "magnetic_order": "none", "dimensions_of_bonding": 3, "is_polar": true, "nearest_neighbours_Å": {"Al–Al": 2.79, "Y–Al": 3.26, "Ca–Al": 3.27}, "neighbours": {"Ca1": "12 Al (9 at 3.27 and 3 at 3.30 Å), 1 Ca at 3.42 Å and 3 Y at 3.44 Å", "Ca2": "12 Al (3 at 3.29, 6 at 3.31 and 3 at 3.32 Å) and 4 Ca (1 at 3.42 and 3 at 3.44 Å)", "Ca3": "12 Al (3 at 3.29, 3 at 3.31 and 6 at 3.32 Å), 3 Ca at 3.44 Å and 1 Y at 3.45 Å", "Y": "12 Al (3 at 3.26, 6 at 3.28 and 3 at 3.29 Å) and 4 Ca (3 at 3.44 and 1 at 3.45 Å)", "Al1": "6 Al at 2.79 Å, 3 Y at 3.29 Å and 3 Ca at 3.30 Å [icosahedron]", "Al2": "6 Al (3 at 2.82 and 3 at 2.83 Å) and 6 Ca at 3.29 Å [icosahedron]", "Al3": "6 Al at 2.79 to 2.83 Å, 4 Ca (1 at 3.27 and 3 at 3.32 Å) and 2 Y at 3.28 Å [icosahedron]", "Al4": "6 Al (1 at 2.79, 2 at 2.80 and 3 at 2.82 Å), 1 Y at 3.26 Å and 5 Ca (2 at 3.27 and 3 at 3.31 Å) [icosahedron]"}, "lowest_mixture_of_other_formulas": [{"formula": "CaAl2", "space_group": "Fd-3m", "share_of_atoms": 0.75, "formation_energy_eV_per_atom": -0.363, "structure_is_from": "the Materials Project"}, {"formula": "YAl2", "space_group": "Fd-3m", "share_of_atoms": 0.25, "formation_energy_eV_per_atom": -0.581, "structure_is_from": "the Materials Project"}], "energy_above_that_mixture_meV_per_atom": 8}, "structure": {"cell": {"a": 5.619, "c": 27.489}, "sites": [["Ca", "3a", 0, 0, 0], ["Ca", "3a", 0, 0, 0.1245], ["Ca", "3a", 0, 0, 0.499], ["Y", "3a", 0, 0, 0.6245], ["Al", "3a", 0, 0, 0.312], ["Al", "3a", 0, 0, 0.8119], ["Al", "9b", 0.1662, 0.8338, 0.8964], ["Al", "9b", 0.1675, 0.8325, 0.3944]], "relaxed_in": "r²SCAN", "before_relaxation": {"source": "a calculated one from the Alexandria database", "space_group": "R3m", "cell": {"a": 5.624, "c": 27.724}, "sites": [["Ca", "3a", 0, 0, 0], ["Ca", "3a", 0, 0, 0.1252], ["Ca", "3a", 0, 0, 0.4998], ["Y", "3a", 0, 0, 0.6253], ["Al", "3a", 0, 0, 0.3124], ["Al", "3a", 0, 0, 0.8125], ["Al", "9b", 0.1662, 0.8338, 0.8969], ["Al", "9b", 0.1676, 0.8324, 0.395]]}}, "notes_on_the_results": {"notes": ["The relaxed crystal is itself among the listed phases, one built by analogy with a form of Ca₃GdAl₈.", "No moments survive from a start with parallel spins."]}, "run_times": {"relaxation_and_ground_state": ["The learned potential PET-MAD, first guess at the structure, which DFT may not use (12 atoms): 12 s on 4 vCPUs (AMD EPYC).", "r²SCAN single point, 4 runs (12 atoms): from 9 s (196 k-points, light settings) to 19 s (196 k-points, spin-polarised, light settings) on 4 vCPUs (AMD EPYC), summing to 65 s.", "r²SCAN relaxation, 2 runs (12 atoms, 4 steps): 9 s (196 k-points) and 12 s (392 k-points) on 16 vCPUs (AMD EPYC).", "r²SCAN single point with band energies (12 atoms, 196 k-points, bands at 98 k-points): 14 s on 16 vCPUs (AMD EPYC).", "Together these used 14 vCPU-minutes."]}}